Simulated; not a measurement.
{"material": "amorphous Si₅₂Ca₂₉P₁₁B₈ oxide", "nominal_atomic_percent": {"B": 2.94, "Ca": 10.64, "O": 63.3, "P": 4.04, "Si": 19.08}, "how_its_cells_were_made": "The learned potential PET-MAD-S 1.6 cooled 6 melts of about 100 atoms (starting temperature 3800 to 4400 K) at 100 to 120 K/ps, with its pressure corrected to DFT's, to 45% of their starting temperature, and then to 300 K in a few ps. VASP, in r²SCAN+rVV10 without spin, then relaxed each glass's atoms and volume at 0 K. Springs kept the hot anions from pairing. So fast a quench leaves more disorder than a real glass has, and the composition may really crystallise or unmix.", "cells": 6, "density": {"method": "The volume that VASP's r²SCAN+rVV10 gave after the learned potential's quench.", "known_error": "It was 4% from the measured density (root mean square) in 45 oxide glasses and dense films.", "g_per_cm3": 2.57}, "thermal_conductivity": {"method": "Calculated by the harmonic theory of Allen and Feldman, in r²SCAN+rVV10 without spin, by our plane-wave PAW DFT code. That relaxed each cell's atoms again at its volume, to 0.003 eV/Å, and found its force constants by perturbation theory, at 500 eV and Γ. They were interpolated to 4×4×4 wavevectors, with the long-ranged forces of the Born charges. A mode's diffusivity sums its couplings to the others by the heat flux, and we gave that sum's delta function a Gaussian's standard deviation of 1.4 meV, which is four spacings of the lower half of the modes. The modes have Bose–Einstein statistics, and the structure is frozen at every temperature. Anharmonicity, the long free paths of sound waves, any electrons' heat and a film's interfaces are left out.", "known_error": "It usually reads low, and it failed its check on films. For about 55 bulk oxide glasses at room temperature, it gave a median 0.8 of the measured value, and 0.65 to 1.1 for eight in ten. About a quarter of those were measured as diffusivities, which we multiplied by our own heat capacities. For 19 oxide and nitride films the median was 0.8 too, but that range was 0.5 to 1.6, and it predicted the changes between one laboratory's films no better than assuming none. In–Zn and In–Ga–Zn oxides read 0.45 to 0.75, and no oxide of Hf or Zr could be checked. Other temperatures are nearly unchecked, and the cold values can be much lower still, as Si₃N₄'s was at 100 K.", "numerical_tests": "In tests on three to fourteen oxide cells each, other k-points, a higher cutoff or HSE06 moved the value at 300 K by under 2%. Twice the atoms moved Al₂O₃'s by 2%, and SiO₂'s by −1 ± 8%. VASP's force constants, with our own sum, agreed within 3% in two cells.", "cautions": ["Some of these results are doubtful; see the notes after them."], "at_300_k_w_per_m_k": 0.738, "its_standard_error_over_the_cells": 0.02, "by_cell_at_300_k_w_per_m_k": {"1": 0.772, "2": 0.799, "3": 0.715, "4": 0.737, "5": 0.717, "6": 0.686}, "thermal_diffusivity_at_300_k_mm2_per_s": 0.39, "by_temperature_w_per_m_k": {"100 K": 0.404, "150 K": 0.54, "200 K": 0.628, "250 K": 0.691, "300 K": 0.738, "400 K": 0.802, "500 K": 0.843, "600 K": 0.87}, "notes_on_the_results": {"cautions": ["In cell 5, some interpolated modes away from Γ are imaginary, and are left out."]}}, "minimum_thermal_conductivity": {"method": "Cahill and Pohl's formula, for comparison, with the speeds of sound from Voigt's averages of VASP's r²SCAN+rVV10 elastic constants. For those a learned potential proposed how the ions follow a strain.", "known_error": "For about 75 oxides and nitrides, the value at 300 K was a median 1.0 times the measured one, and 0.7 to 1.6 for eight in ten. Such cells' Young's moduli average about a fifth under the measured ones, so the speeds are probably a tenth low.", "longitudinal_and_transverse_speeds_km_per_s": [5.17, 2.99], "at_300_k_w_per_m_k": 0.96, "at_high_temperature_w_per_m_k": 1.1}, "thermodynamics": {"method": "Our harmonic sums over the same r²SCAN+rVV10 modes of our DFT code, at constant volume.", "known_error": "They weren't checked against measurements. They leave out anharmonicity, expansion, the glass transition and the configurational entropy.", "heat_capacity_j_per_g_k": {"100 K": 0.289, "150 K": 0.439, "200 K": 0.559, "250 K": 0.656, "300 K": 0.737, "400 K": 0.858, "500 K": 0.94, "600 K": 0.995}, "vibrational_entropy_at_300_k_j_per_k_and_mole_of_atoms": 15.9, "zero_point_energy_mev_per_atom": 96.6}, "vibrations": {"method": "Our sums over the same harmonic r²SCAN+rVV10 modes and Allen–Feldman diffusivities of our DFT code, with the cells pooled. A participation ratio is 1 where all atoms share a mode's energy equally.", "known_error": "They weren't checked against measurements. In four cells of various glasses, VASP's wavenumbers agreed within about 5 cm⁻¹ (root mean square). So small a cell describes the lowest band poorly, and overstates a localised mode's participation ratio.", "columns": ["per cent of the modes", "their mean diffusivity in mm²/s", "per cent of the conductivity at 300 K", "their mean participation ratio at Γ", "per cent of the infrared intensity at Γ, by the Born charges of every cell"], "by_wavenumber_per_cm": {"0 to 100": [7.0, 0.766, 21.6, 0.42, 0.5], "100 to 200": [14.4, 0.552, 31.0, 0.4, 2.2], "200 to 300": [13.9, 0.403, 20.3, 0.4, 3.9], "300 to 400": [12.2, 0.277, 11.0, 0.4, 5.6], "400 to 500": [11.0, 0.259, 8.0, 0.42, 9.4], "500 to 600": [7.1, 0.171, 2.9, 0.32, 4.4], "600 to 700": [4.4, 0.138, 1.1, 0.24, 2.0], "700 to 800": [5.6, 0.166, 1.4, 0.24, 4.9], "800 to 900": [3.2, 0.082, 0.3, 0.13, 5.9], "900 to 1000": [5.0, 0.106, 0.5, 0.13, 16.9], "1000 to 1100": [8.2, 0.187, 1.0, 0.2, 23.2], "1100 to 1200": [5.2, 0.216, 0.6, 0.15, 11.4], "1200 to 1300": [1.6, 0.145, 0.1, 0.05, 4.3], "1300 to 1400": [0.6, 0.087, 0.0, 0.04, 2.4], "1400 to 1500": [0.6, 0.055, 0.0, 0.02, 2.8], "1500 to 1600": [0.1, 0.031, 0.0, 0.02, 0.3]}}, "dielectric_response": {"method": "Perturbation theory in r²SCAN+rVV10 by our DFT code, on a shifted 2×2×2 mesh, with the ions' part from the harmonic modes at Γ. One soft mode can dominate that part in a cell, so these are medians over every cell.", "known_error": "These weren't themselves checked against measurements. In 356 oxide cells both constants were a median 2% above those of a method in VASP, whose static constant erred by about 25% against measured oxides. That one was 1.6 to 1.8 times too high for five of nine films with much La or Zr, and only 0.4 to 0.6 of the four highest measured constants, those of Nb₂O₅, SrTa₂O₆, LaLuO₃ and a bismuth borate.", "electronic_dielectric_constant": 2.44, "static_dielectric_constant": 6.52, "mean_born_charges_e": {"B": 2.24, "Ca": 2.35, "O": -1.67, "P": 3.39, "Si": 3.16}}, "run_times": ["r²SCAN+rVV10 relaxation, perturbation theory with a field and Allen–Feldman sums in our DFT code, 6 runs (98 to 101 atoms): 441 to 568 s each on 16 vCPUs (AMD EPYC)."]}